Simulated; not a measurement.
{"formula": "C24H20Cl2CuN4O4", "space_group": "P-1", "property": "effective masses", "method": {"name": "r²SCAN+rVV10 without spin–orbit coupling or phonons, as the bare bands' conductivity masses, averaged over each edge's carriers at 300 K", "program": "The DFT code and BoltzTraP2 26.3.1"}, "notes": ["A carrier's mass is the harmonic mean over directions.", "The distance to the next band is the least at one k-point, among the states within 0.1 eV of the edge.", "A density-of-states mass is that of one band with both spins which would hold as many carriers.", "The moments are held in their order, which a real crystal may have lost at 300 K. Another order, even of nearly the same energy, can halve or double a heavy mass.", "Values are capped at 50 mₑ. A heavier mass is only rough, and the interpolation's noise can make it far too light.", "Coordinates of k are in the reciprocal axes of the conventional cell.", "The remaining notes are on the crystal's structure and ground state.", "r²SCAN binds monovalent Cu in oxides too weakly against divalent Cu and the metal, by about 0.1 eV for each Cu atom in our test against measurement. So it makes Cu₂O unstable against CuO and Cu, though the real one is stable.", "Without a U, the gap in r²SCAN+rVV10 of a compound with moments on an open d shell can be several times too narrow.", "r²SCAN+rVV10 can choose the wrong magnetic order, or give one to a crystal that really has none."], "caution": "Some of these results are doubtful; see the notes after them.", "values": {"electron_mass_mₑ": 17, "electron_masses_by_direction_mₑ": {"at 16° from c": 11, "at 22° from a": 14, "at 10° from the normal to the ac plane": "over 50"}, "electron_density_of_states_mass_mₑ": 6.6, "effective_density_of_conduction_states_at_300_K_per_cm3": 4.3e+20, "conduction_bottom_at": "zone-boundary point k = (0.5, 0.5, 0.5)", "distance_to_the_next_conduction_band_of_its_spin_eV": 0.29, "distance_to_the_conduction_bottom_of_the_other_spin_eV": 0.36, "hole_mass_mₑ": 38, "hole_masses_by_direction_mₑ": {"at 2° from c": 17, "at 9° from the normal to the bc plane": "over 50", "at 20° from the normal to the ac plane": "over 50"}, "hole_density_of_states_mass_mₑ": 9.0, "effective_density_of_valence_states_at_300_K_per_cm3": 6.7e+20, "valence_top_at": "Γ", "distance_to_the_next_valence_band_of_its_spin_eV": 0.44, "distance_to_the_valence_top_of_the_other_spin_eV": 0.17}, "structure": {"cell": {"a": 8.508, "b": 8.664, "c": 8.735, "alpha": 67.6, "beta": 86.53, "gamma": 62.72}, "sites": [["N", "2i", 0.1934, 0.8817, 0.8795], ["N", "2i", 0.3166, 0.9571, 0.1349], ["H", "2i", 0.0322, 0.2957, 0.4834], ["H", "2i", 0.0048, 0.9325, 0.7072], ["H", "2i", 0.1241, 0.4802, 0.8724], ["H", "2i", 0.1176, 0.4121, 0.369], ["H", "2i", 0.1891, 0.338, 0.675], ["H", "2i", 0.2202, 0.4997, 0.1255], ["H", "2i", 0.2237, 0.7631, 0.5502], ["H", "2i", 0.2709, 0.0813, 0.3022], ["H", "2i", 0.4074, 0.1175, 0.5572], ["H", "2i", 0.4506, 0.4088, 0.3349], ["Cu", "1a", 0, 0, 0], ["C", "2i", 0.1467, 0.8675, 0.7449], ["C", "2i", 0.2621, 0.3996, 0.9307], ["C", "2i", 0.2699, 0.7714, 0.6586], ["C", "2i", 0.3146, 0.4106, 0.0677], ["C", "2i", 0.3298, 0.2591, 0.7239], ["C", "2i", 0.3726, 0.9731, 0.266], ["C", "2i", 0.3691, 0.8029, 0.9366], ["C", "2i", 0.3881, 0.279, 0.8587], ["C", "2i", 0.4289, 0.8267, 0.0723], ["C", "2i", 0.4479, 0.6781, 0.7208], ["C", "2i", 0.4506, 0.1352, 0.6606], ["C", "2i", 0.5019, 0.69, 0.8629], ["O", "2i", 0.1049, 0.2992, 0.3922], ["O", "2i", 0.1514, 0.082, 0.0625], ["Cl", "2i", 0.1369, 0.6779, 0.3179]], "relaxed_in": "r²SCAN+rVV10", "starting_structure": "a measured one from the Crystallography Open Database"}, "ground_state": {"method": "r²SCAN+rVV10", "program": "dft", "energy_above_hull_meV_per_atom": 267, "magnetic_order": "ferromagnetic", "kind_of_order_is_decided_in_this_method": false}, "notes_on_the_results": {"notes": ["Electrons, whose edge lies at the zone-boundary point k = (0.5, 0.5, 0.5): 11.2 mₑ at 16° from c, 13.9 at 22° from a and 64 at 10° from the normal to the ac plane, with a harmonic mean of 17.0. Their density-of-states mass, that of one band with both spins which would hold as many carriers as all their valleys do, is 6.63 mₑ. At the edge's own wavevector, the next band of its spin lies 0.48 eV higher. Among the states within 0.1 eV of the edge, that vertical distance falls to about 0.29 eV. The other spin's edge lies about 0.36 eV higher.", "Holes, whose edge lies at Γ: 17.1 mₑ at 2° from c, 65 at 9° from the normal to the bc plane and 220 at 20° from the normal to the ac plane, with a harmonic mean of 38.3. Their density-of-states mass, that of one band with both spins which would hold as many carriers as all their valleys do, is 8.96 mₑ. At the edge's own wavevector, the next band of its spin lies 0.66 eV lower. Among the states within 0.1 eV of the edge, that vertical distance falls to about 0.44 eV. The other spin's edge lies about 0.17 eV lower.", "HSE06 puts the conduction bottom at zone-boundary point k = (0.5, 0, −0.5), so the electrons' masses may differ from these.", "HSE06 puts the valence top at zone-boundary point k = (0.5, 0, 0), so the holes' masses may differ from these.", "The gap of these bands, 1.54 eV, is well under HSE06's, 3.00, but HSE06 can overstate the gaps of such compounds, so either may be the nearer.", "The remaining notes are on the crystal's structure and ground state.", "The magnetic order is undecided, since the lowest states are too close to rank with confidence. The spins lie 8.5 Å or more apart and hardly couple, so they would be paramagnetic at all but the lowest temperatures."], "on_the_method": {"known_error": "We have no test on magnets or on crystals of molecules or on bands as narrow as its electrons' and holes', whose masses depend strongly on the functional, and whose real carriers often hop as small polarons."}}, "run_times": {"this_property": ["r²SCAN+rVV10 single point with band energies, 4 runs (55 atoms, 80 k-points, spin-polarised): from 90 s (bands at 61 k-points) to 3.0 min (bands at 320 k-points) on 16 vCPUs (Intel Xeon), summing to 9.3 min.", "BoltzTraP2, band interpolation and Boltzmann transport (55 atoms, 6 bands, 217 irreducible k-points): 3 s on 4 vCPUs (AMD EPYC).", "Together these used 2.5 vCPU-hours."]}}